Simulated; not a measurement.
{"series": "Water molecules in amorphous InGaZnO₄ of low density (5.53 g/cm³)", "what_changes": "the site", "about": "These values are gathered from the members' own records, and the series may have further members that aren't given here. A pair of members is compared in the methods that have both. The methods disagree on it if two put it in opposite orders, each by more than any stated margin, and it's otherwise too close to tell if one is within that margin. Signs are counted likewise. A percentage is null where the mean size is within the margin. Agreement between methods doesn't show that they're right.", "quantities": [{"quantity": "the formation energy at charge 0, as two hydroxyls, in eV", "methods_and_checks": ["Plane-wave PAW DFT in our DFT code, in periodic amorphous cells of about 72 metal atoms that a learned potential quenched and r²SCAN relaxed. r²SCAN found the structures, and the hybrids are single points there. DD-PBE0 has 1/ε∞ of exact exchange, and HISS is a double range-separated hybrid. Each site is an O that was chosen beside its cell's widest void. \"HSE06, relaxed\" is no single point, but has each structure converged again in HSE06. At each charge DFT relaxed starting structures about the site. Where a first round of those gave a form of the wanted sort, with an even number of electrons, a learned potential proposed more. The lowest form of that sort was taken, which needn't be the lowest in the cell. Where hops were searched, it then settled, step by step, into any lower minimum that it reaches with its charge kept, either over less than 0.2 eV or, if that minimum is no hop away, by a way no higher than its lowest hop. The film wasn't annealed about it. Only the neutral molecule was searched, whole or split into two hydroxyls. For those, each H in turn was also tried on every O within 6 Å of the chosen one, so they needn't be neighbours. The first starts lay within about 3.5 Å of the chosen O, and were followed wherever they relaxed to. No dispersion correction was added, which would lower a molecule's energy in the film. Its turning and rattling are treated as harmonic vibrations, which is crude in a wide void. A formation energy counts from the free molecule at rest. A site that has no such form, as one that traps nothing, has no value. At 30 sites of ten such defects in three compositions, r²SCAN's search was repeated with up to twice the starts and other random shakes. Of their 55 forms, 51 kept their energy within 0.05 eV. The other four differed by 0.3 to 0.5 eV (20 to 35% of r²SCAN's mean gap), two each way, so a search can miss a lower form. In cells four times as large, relaxed again in r²SCAN at the lower cutoff and with no new search, 55 formation energies moved by 0.13 eV, and 39 levels by 0.12 (root mean squares; both about 9% of that gap). Those of charged added O, of two holes and of two trapped electrons moved by up to 0.5. At the same structures, 16 r²SCAN levels differed in VASP by 0.04 eV, and 47 formation energies by 0.08 (root mean squares; 3 and 6% of that gap). No energy or level of this defect in an amorphous film was compared with a measurement, so those and their trends with composition are unchecked. In crystals, the enthalpies of making Zn(OH)₂, GaOOH and In(OH)₃ from their metals' oxides and water vapour were compared with measured ones, at 298 K and with r²SCAN's harmonic modes. HSE06's were 20% off (0.14 eV for each H₂O; a root mean square), within our bar of 0.2 eV, DD-PBE0's 19%, HISS's 18% and r²SCAN's 6%. HSE06's changes between metals were off by 97% of the measured changes (0.2 eV), which misses our bar of 50%, mostly as it binds GaOOH's water too weakly. The other hybrids' were about as far off, and r²SCAN's by 25%."], "members": [{"member": "cell 1, site 157", "r²SCAN": -1.36, "HSE06": -1.18, "DD-PBE0": -1.28, "HISS": -1.57, "HSE06, relaxed": -1.17}, {"member": "cell 2, site 116", "r²SCAN": -1.13, "HSE06": -0.82, "DD-PBE0": -0.86, "HISS": -0.94, "HSE06, relaxed": -0.82}, {"member": "cell 3, site 116", "r²SCAN": -1.51, "HSE06": -1.09, "DD-PBE0": -1.07, "HISS": -0.97, "HSE06, relaxed": -1.06}, {"member": "cell 4, site 140", "r²SCAN": -1.64, "HSE06": -1.28, "DD-PBE0": -1.32, "HISS": -1.43, "HSE06, relaxed": -1.29}, {"member": "cell 5, site 94", "note": "Its defect led to a lower form of the cell.", "r²SCAN": -1.9, "HSE06": -1.69, "DD-PBE0": -1.78, "HISS": -2.04, "HSE06, relaxed": -1.71}, {"member": "cell 6, site 97", "r²SCAN": -0.95, "HSE06": -0.64, "DD-PBE0": -0.68, "HISS": -0.77, "HSE06, relaxed": -0.63}, {"member": "cell 7, site 113", "r²SCAN": -1.62, "HSE06": -1.4, "DD-PBE0": -1.48, "HISS": -1.74, "HSE06, relaxed": -1.39}, {"member": "cell 8, site 126", "r²SCAN": -1.25, "HSE06": -0.85, "DD-PBE0": -0.87, "HISS": -0.91, "HSE06, relaxed": -0.84}], "agreement": {"margin": 0.05, "all methods": {"on_each_member's_sign": {"agree": 8, "disagree": 0}, "on_each_pair's_order": {"agree": 23, "disagree": 2, "too_close_to_tell": 3}}, "HSE06 against r²SCAN": {"on_each_member's_sign": {"agree": 8, "disagree": 0}, "on_each_pair's_order": {"agree": 25, "disagree": 1, "too_close_to_tell": 2}, "mean_difference": 0.301, "mean_absolute_difference_as_percent_of_the_mean_size": 21.2, "mean_absolute_difference_in_changes_between_members_as_percent_of_their_mean_size": 29.2}, "DD-PBE0 against r²SCAN": {"on_each_member's_sign": {"agree": 8, "disagree": 0}, "on_each_pair's_order": {"agree": 24, "disagree": 1, "too_close_to_tell": 3}, "mean_difference": 0.252, "mean_absolute_difference_as_percent_of_the_mean_size": 17.8, "mean_absolute_difference_in_changes_between_members_as_percent_of_their_mean_size": 41.7}, "HISS against r²SCAN": {"on_each_member's_sign": {"agree": 8, "disagree": 0}, "on_each_pair's_order": {"agree": 23, "disagree": 2, "too_close_to_tell": 3}, "mean_difference": 0.124, "mean_absolute_difference_as_percent_of_the_mean_size": 17.0, "mean_absolute_difference_in_changes_between_members_as_percent_of_their_mean_size": 82.7}, "HSE06, relaxed against r²SCAN": {"on_each_member's_sign": {"agree": 8, "disagree": 0}, "on_each_pair's_order": {"agree": 25, "disagree": 1, "too_close_to_tell": 2}, "mean_difference": 0.306, "mean_absolute_difference_as_percent_of_the_mean_size": 21.6, "mean_absolute_difference_in_changes_between_members_as_percent_of_their_mean_size": 31.5}}}, {"quantity": "the formation energy at charge 0, as a whole molecule, in eV", "methods_and_checks": ["Plane-wave PAW DFT in our DFT code, in periodic amorphous cells of about 72 metal atoms that a learned potential quenched and r²SCAN relaxed. r²SCAN found the structures, and the hybrids are single points there. DD-PBE0 has 1/ε∞ of exact exchange, and HISS is a double range-separated hybrid. Each site is an O that was chosen beside its cell's widest void. \"HSE06, relaxed\" is no single point, but has each structure converged again in HSE06. At each charge DFT relaxed starting structures about the site. Where a first round of those gave a form of the wanted sort, with an even number of electrons, a learned potential proposed more. The lowest form of that sort was taken, which needn't be the lowest in the cell. Where hops were searched, it then settled, step by step, into any lower minimum that it reaches with its charge kept, either over less than 0.2 eV or, if that minimum is no hop away, by a way no higher than its lowest hop. The film wasn't annealed about it. Only the neutral molecule was searched, whole or split into two hydroxyls. For those, each H in turn was also tried on every O within 6 Å of the chosen one, so they needn't be neighbours. The first starts lay within about 3.5 Å of the chosen O, and were followed wherever they relaxed to. No dispersion correction was added, which would lower a molecule's energy in the film. Its turning and rattling are treated as harmonic vibrations, which is crude in a wide void. A formation energy counts from the free molecule at rest. A site that has no such form, as one that traps nothing, has no value. At 30 sites of ten such defects in three compositions, r²SCAN's search was repeated with up to twice the starts and other random shakes. Of their 55 forms, 51 kept their energy within 0.05 eV. The other four differed by 0.3 to 0.5 eV (20 to 35% of r²SCAN's mean gap), two each way, so a search can miss a lower form. In cells four times as large, relaxed again in r²SCAN at the lower cutoff and with no new search, 55 formation energies moved by 0.13 eV, and 39 levels by 0.12 (root mean squares; both about 9% of that gap). Those of charged added O, of two holes and of two trapped electrons moved by up to 0.5. At the same structures, 16 r²SCAN levels differed in VASP by 0.04 eV, and 47 formation energies by 0.08 (root mean squares; 3 and 6% of that gap). No energy or level of this defect in an amorphous film was compared with a measurement, so those and their trends with composition are unchecked. In crystals, the enthalpies of making Zn(OH)₂, GaOOH and In(OH)₃ from their metals' oxides and water vapour were compared with measured ones, at 298 K and with r²SCAN's harmonic modes. HSE06's were 20% off (0.14 eV for each H₂O; a root mean square), within our bar of 0.2 eV, DD-PBE0's 19%, HISS's 18% and r²SCAN's 6%. HSE06's changes between metals were off by 97% of the measured changes (0.2 eV), which misses our bar of 50%, mostly as it binds GaOOH's water too weakly. The other hybrids' were about as far off, and r²SCAN's by 25%."], "members": [{"member": "cell 1, site 157", "r²SCAN": -1.02, "HSE06": -0.76, "DD-PBE0": -0.79, "HISS": -0.87, "HSE06, relaxed": -0.76}, {"member": "cell 2, site 116", "r²SCAN": -0.81, "HSE06": -0.53, "DD-PBE0": -0.58, "HISS": -0.65, "HSE06, relaxed": -0.53}, {"member": "cell 3, site 116", "r²SCAN": -1.32, "HSE06": -1.08, "DD-PBE0": -1.06, "HISS": -0.98, "HSE06, relaxed": -1.05}, {"member": "cell 4, site 140", "r²SCAN": -1.06, "HSE06": -0.71, "DD-PBE0": -0.74, "HISS": -0.81, "HSE06, relaxed": -0.71}, {"member": "cell 5, site 94", "note": "Its defect led to a lower form of the cell.", "r²SCAN": -0.86, "HSE06": -0.53, "DD-PBE0": -0.54, "HISS": -0.55, "HSE06, relaxed": -0.53}, {"member": "cell 6, site 97", "r²SCAN": -0.83, "HSE06": -0.62, "DD-PBE0": -0.62, "HISS": -0.66, "HSE06, relaxed": -0.61}, {"member": "cell 7, site 113", "r²SCAN": -1.17, "HSE06": -0.89, "DD-PBE0": -0.92, "HISS": -1.04, "HSE06, relaxed": -0.87}, {"member": "cell 8, site 126", "r²SCAN": -0.87, "HSE06": -0.56, "DD-PBE0": -0.58, "HISS": -0.68, "HSE06, relaxed": -0.55}], "agreement": {"margin": 0.05, "all methods": {"on_each_member's_sign": {"agree": 8, "disagree": 0}, "on_each_pair's_order": {"agree": 20, "disagree": 1, "too_close_to_tell": 7}}, "HSE06 against r²SCAN": {"on_each_member's_sign": {"agree": 8, "disagree": 0}, "on_each_pair's_order": {"agree": 21, "disagree": 0, "too_close_to_tell": 7}, "mean_difference": 0.282, "mean_absolute_difference_as_percent_of_the_mean_size": 28.5, "mean_absolute_difference_in_changes_between_members_as_percent_of_their_mean_size": 26.2}, "DD-PBE0 against r²SCAN": {"on_each_member's_sign": {"agree": 8, "disagree": 0}, "on_each_pair's_order": {"agree": 21, "disagree": 0, "too_close_to_tell": 7}, "mean_difference": 0.264, "mean_absolute_difference_as_percent_of_the_mean_size": 26.6, "mean_absolute_difference_in_changes_between_members_as_percent_of_their_mean_size": 23.4}, "HISS against r²SCAN": {"on_each_member's_sign": {"agree": 8, "disagree": 0}, "on_each_pair's_order": {"agree": 20, "disagree": 1, "too_close_to_tell": 7}, "mean_difference": 0.212, "mean_absolute_difference_as_percent_of_the_mean_size": 21.4, "mean_absolute_difference_in_changes_between_members_as_percent_of_their_mean_size": 42.5}, "HSE06, relaxed against r²SCAN": {"on_each_member's_sign": {"agree": 8, "disagree": 0}, "on_each_pair's_order": {"agree": 21, "disagree": 0, "too_close_to_tell": 7}, "mean_difference": 0.291, "mean_absolute_difference_as_percent_of_the_mean_size": 29.3, "mean_absolute_difference_in_changes_between_members_as_percent_of_their_mean_size": 23.8}}}, {"quantity": "the energy of the lowest two hydroxyls over the lowest whole molecule's, in eV", "methods_and_checks": ["Plane-wave PAW DFT in our DFT code, in periodic amorphous cells of about 72 metal atoms that a learned potential quenched and r²SCAN relaxed. r²SCAN found the structures, and the hybrids are single points there. DD-PBE0 has 1/ε∞ of exact exchange, and HISS is a double range-separated hybrid. Each site is an O that was chosen beside its cell's widest void. \"HSE06, relaxed\" is no single point, but has each structure converged again in HSE06. At each charge DFT relaxed starting structures about the site. Where a first round of those gave a form of the wanted sort, with an even number of electrons, a learned potential proposed more. The lowest form of that sort was taken, which needn't be the lowest in the cell. Where hops were searched, it then settled, step by step, into any lower minimum that it reaches with its charge kept, either over less than 0.2 eV or, if that minimum is no hop away, by a way no higher than its lowest hop. The film wasn't annealed about it. Only the neutral molecule was searched, whole or split into two hydroxyls. For those, each H in turn was also tried on every O within 6 Å of the chosen one, so they needn't be neighbours. The first starts lay within about 3.5 Å of the chosen O, and were followed wherever they relaxed to. No dispersion correction was added, which would lower a molecule's energy in the film. Its turning and rattling are treated as harmonic vibrations, which is crude in a wide void. A formation energy counts from the free molecule at rest. A site that has no such form, as one that traps nothing, has no value. At 30 sites of ten such defects in three compositions, r²SCAN's search was repeated with up to twice the starts and other random shakes. Of their 55 forms, 51 kept their energy within 0.05 eV. The other four differed by 0.3 to 0.5 eV (20 to 35% of r²SCAN's mean gap), two each way, so a search can miss a lower form. In cells four times as large, relaxed again in r²SCAN at the lower cutoff and with no new search, 55 formation energies moved by 0.13 eV, and 39 levels by 0.12 (root mean squares; both about 9% of that gap). Those of charged added O, of two holes and of two trapped electrons moved by up to 0.5. At the same structures, 16 r²SCAN levels differed in VASP by 0.04 eV, and 47 formation energies by 0.08 (root mean squares; 3 and 6% of that gap). No energy or level of this defect in an amorphous film was compared with a measurement, so those and their trends with composition are unchecked. In crystals, the enthalpies of making Zn(OH)₂, GaOOH and In(OH)₃ from their metals' oxides and water vapour were compared with measured ones, at 298 K and with r²SCAN's harmonic modes. HSE06's were 20% off (0.14 eV for each H₂O; a root mean square), within our bar of 0.2 eV, DD-PBE0's 19%, HISS's 18% and r²SCAN's 6%. HSE06's changes between metals were off by 97% of the measured changes (0.2 eV), which misses our bar of 50%, mostly as it binds GaOOH's water too weakly. The other hybrids' were about as far off, and r²SCAN's by 25%."], "members": [{"member": "cell 1, site 157", "r²SCAN": -0.34, "HSE06": -0.41, "DD-PBE0": -0.5, "HISS": -0.7, "HSE06, relaxed": -0.41}, {"member": "cell 2, site 116", "r²SCAN": -0.32, "HSE06": -0.29, "DD-PBE0": -0.29, "HISS": -0.28, "HSE06, relaxed": -0.29}, {"member": "cell 3, site 116", "r²SCAN": -0.19, "HSE06": -0.01, "DD-PBE0": -0.01, "HISS": 0.01, "HSE06, relaxed": 0.0}, {"member": "cell 4, site 140", "r²SCAN": -0.58, "HSE06": -0.57, "DD-PBE0": -0.58, "HISS": -0.63, "HSE06, relaxed": -0.58}, {"member": "cell 5, site 94", "note": "Its defect led to a lower form of the cell.", "r²SCAN": -1.04, "HSE06": -1.16, "DD-PBE0": -1.24, "HISS": -1.5, "HSE06, relaxed": -1.18}, {"member": "cell 6, site 97", "r²SCAN": -0.12, "HSE06": -0.02, "DD-PBE0": -0.06, "HISS": -0.11, "HSE06, relaxed": -0.02}, {"member": "cell 7, site 113", "r²SCAN": -0.45, "HSE06": -0.51, "DD-PBE0": -0.56, "HISS": -0.7, "HSE06, relaxed": -0.52}, {"member": "cell 8, site 126", "r²SCAN": -0.39, "HSE06": -0.29, "DD-PBE0": -0.28, "HISS": -0.22, "HSE06, relaxed": -0.28}], "agreement": {"margin": 0.05, "all methods": {"on_each_member's_sign": {"agree": 6, "disagree": 0, "too_close_to_tell": 2}, "on_each_pair's_order": {"agree": 21, "disagree": 4, "too_close_to_tell": 3}}, "HSE06 against r²SCAN": {"on_each_member's_sign": {"agree": 6, "disagree": 0, "too_close_to_tell": 2}, "on_each_pair's_order": {"agree": 24, "disagree": 0, "too_close_to_tell": 4}, "mean_difference": 0.0213, "mean_absolute_difference_as_percent_of_the_mean_size": 19.5, "mean_absolute_difference_in_changes_between_members_as_percent_of_their_mean_size": 39.1}, "DD-PBE0 against r²SCAN": {"on_each_member's_sign": {"agree": 7, "disagree": 0, "too_close_to_tell": 1}, "on_each_pair's_order": {"agree": 23, "disagree": 0, "too_close_to_tell": 5}, "mean_difference": -0.0112, "mean_absolute_difference_as_percent_of_the_mean_size": 24.8, "mean_absolute_difference_in_changes_between_members_as_percent_of_their_mean_size": 51.5}, "HISS against r²SCAN": {"on_each_member's_sign": {"agree": 7, "disagree": 0, "too_close_to_tell": 1}, "on_each_pair's_order": {"agree": 21, "disagree": 4, "too_close_to_tell": 3}, "mean_difference": -0.0875, "mean_absolute_difference_as_percent_of_the_mean_size": 44.9, "mean_absolute_difference_in_changes_between_members_as_percent_of_their_mean_size": 92.9}, "HSE06, relaxed against r²SCAN": {"on_each_member's_sign": {"agree": 6, "disagree": 0, "too_close_to_tell": 2}, "on_each_pair's_order": {"agree": 24, "disagree": 0, "too_close_to_tell": 4}, "mean_difference": 0.0188, "mean_absolute_difference_as_percent_of_the_mean_size": 20.7, "mean_absolute_difference_in_changes_between_members_as_percent_of_their_mean_size": 42.5}}}]}